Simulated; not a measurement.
{"formula": "RhZn6", "space_group": "Fm-3m", "property": "optical response and colour of a metal", "method": {"name": "r²SCAN", "program": "dft", "known_error": "In our tests on 21 metals, its reflectance near 633 nm missed the measured one by 4 percentage points in the median, but by 19 to 28 in copper, TiN and AuAl₂, and in an earlier test by 38 in VN."}, "notes": ["The spectrum is that of independent particles, without local fields or spin–orbit coupling. The free electrons' damping isn't calculated, but taken as 0.1 eV. The transitions between bands are smeared by 0.1 eV, and their lifetimes, which would smooth peaks and dips, are left out.", "A reflectance is a flat surface's at normal incidence, and the colour is that of its mirror reflection in daylight. They and ε are means over polarisations. The film is free-standing and has that mean ε, and the sunlight is AM1.5G. The sphere is far smaller than the wavelength, and a value for a range is a mean over photon energy. The dip is the lowest clear local minimum from 390 to 750 nm, and its place is only rough.", "The lowest plasmon is taken as the first energy at which ε₁ rises through zero with an ε₂ under 2, or under 5 if that zero is sharp. The strongest peak of energy loss can lie far higher. Over 8 eV ε₁ often grazes zero, so the plasmon can be many eV wide, and another zero could have counted. Its energy hasn't been tested against measurement."], "values": {"unscreened_plasma_energy_of_free_electrons_eV": 4.57, "lowest_plasmon_eV": 12.93, "interband_onset_eV": null, "reflectance_percent": {"450 nm": 51, "550 nm": 41, "633 nm": 58, "650 nm": 56}, "permittivity_at_633_nm": {"ε1": -3.1, "ε2": 21}, "dip_in_reflectance": {"wavelength_nm": 540, "reflectance_percent": 41}, "interband_ε2": {"0.5 eV": 90, "0.75 eV": 80, "1 eV": 39, "1.25 eV": 23, "1.5 eV": 12, "2 eV": 19, "3 eV": 18, "5 eV": 6.4}, "plasmonic_quality_−ε1/ε2_at_633_nm": 0.15, "colour_CIELAB": {"L*": 74, "a*": 11, "b*": -3, "C*": 12}, "sunlight_absorbed_by_an_opaque_piece_percent": 39, "daylight_through_a_10_nm_film_percent": 31, "absorption_of_a_small_sphere_in_water_um2_per_um3": {"400 to 700 nm": 14, "700 to 1350 nm": 6.7}, "mean_interband_ε2_from_800_to_2500_nm": 46}, "structure": {"cell": {"a": 7.468}, "sites": [["Rh", "4a", 0, 0, 0], ["Zn", "24d", 0, 0.25, 0.25]], "relaxed_in": "r²SCAN", "starting_structure": "a calculated one from the Open Quantum Materials Database"}, "ground_state": {"method": "r²SCAN", "program": "dft", "energy_above_hull_meV_per_atom": 45, "magnetic_order": "none"}, "notes_on_the_results": {"notes": ["The mean ε₁ first rises through zero at 1.67 eV, but with an ε₂ of 11 that is too damped to count as a plasmon. The lowest zero that is sharp, or has little loss, is the plasmon at 12.93 eV.", "Up to 8 eV, the mean ε₂ of the transitions between bands has local peaks of 22 at 1.9 eV and 22 at 3.3 eV. It is already over 1 at 0.3 eV, the lowest energy that is looked at, so no onset is given. A clear window, in which it stays under 1 just above the plasmon, is looked for only where the plasmon lies under 5 eV.", "Between 0.5 and 5 eV, a small sphere of it in water absorbs with its most prominent peak at 1.62 eV, where its cross-section for each volume is 16 μm² per μm³ and ε is −3.3 + 11i. By 5 eV that cross-section has risen further, to 74. The sphere's plasmon needs ε₁ near −3.5 and a small ε₂."]}, "run_times": {"this_property": ["r²SCAN single point with independent-particle optics (7 atoms, 8×8×8 k-mesh, 83 bands, k·p interpolation between the k-points): 44 s on 4 vCPUs (Intel Xeon)."]}}